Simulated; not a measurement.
{"formula": "TaCo2", "space_group": "Fd-3m", "property": "relaxed structure and ground state", "method": {"name": "PBE", "program": "VASP 6.6.1", "in_general": "The crystal is relaxed with density functional theory in VASP, a plane-wave PAW code, using PBE, a GGA functional, with spin. DFT starts from a learned potential's guess (PET-MAD or PET-OMat) where that lies near the starting structure, and from the starting structure too where the guess goes far. A few collinear magnetic orders are tried wherever a moment survives, and the relaxation keeps the starting symmetry unless such an order lowers it. All this is at 0 K, for perfectly ordered crystals, without zero-point energy, spin–orbit coupling, a Hubbard U or long-range dispersion forces. VASP gives the energies, forces and stresses, and our own optimiser moves the atoms and the cell, with the stress corrected for the finite cutoff."}, "caution": "Some of these results are doubtful; see the notes after them.", "values": {"volume_Å3_per_atom": 12.68, "density_g_per_cm3": 13.04, "formation_energy_eV_per_atom": -0.227, "band_gap_eV": 0.0, "magnetic_order": "ferromagnetic", "net_spin_moment_μB_per_formula_unit": 0.68, "largest_atomic_spin_moment_μB": 0.37}, "structure": {"origin_choice": 2, "cell": {"a": 6.726}, "sites": [["Ta", "8a", 0.125, 0.125, 0.125], ["Co", "16d", 0.5, 0.5, 0.5]], "relaxed_in": "PBE", "starting_structure": "a measured one from the Crystallography Open Database", "before_relaxation": {"space_group": "Fd-3m", "origin_choice": 2, "cell": {"a": 6.71}, "sites": [["Ta", "8a", 0.125, 0.125, 0.125], ["Co", "16d", 0.5, 0.5, 0.5]]}}, "measured": ["Measured at an unlisted temperature: a = 6.710 Å (Dopovidi Akademii Nauk Ukrains'koi RSR, Seriya A: Fiziko-Tekhnichni ta Matematichni Nauki, page 852, 1971; COD 1525074). The relaxed volume is 0.7% larger."], "notes_on_the_results": {"notes": ["Relaxed TaCo₂: space group Fd-3m, 6 atoms in the primitive cell, 12.68 Å³ per atom, 13.04 g/cm³", "Neighbours: Ta has 12 Co at 2.79 Å and 4 Ta at 2.91 Å. Co has 6 Co at 2.38 Å and 6 Ta at 2.79 Å [icosahedron].", "Formation energy: −0.227 eV per atom, from bcc Ta (space group Im-3m) and ferromagnetic hcp Co (space group P6_3/mmc).", "Magnetism: ferromagnetic, with a net moment of 0.68 μB per formula unit (μ₀M = 0.208 T). The moments within atomic spheres, whose radii are about 0.4 of each atom's shortest bond and so grow with it, are Ta −0.04, Co 0.37 μB. DFT often gives a metal weak moments that the real one lacks, so these may not be real.", "This is the lowest state found from seven collinear starts. On the structure relaxed from parallel spins, rougher runs with fewer k-points give the states these energies in meV per Co: parallel, 0; no moments, +6.0. With the full k-points, and relaxed only where that promised a gain, the best other state lies 7.1 meV per Co higher.", "Band gap (PBE): none, so it is a metal. The density of states at the Fermi level, averaged over about 0.1 eV, is 1.32 per eV per atom. Its spin polarisation is 31%, in favour of the minority spin."]}, "run_times": {"this_calculation": ["VASP, PBE single point, 12 runs: from 15 s (6 atoms, 7×7×7 k-mesh, light settings) to 3.5 min (12 atoms, 256 k-points, spin-polarised, light settings) on 16 vCPUs, summing to 16 min.", "The learned potential PET-OMat, finite-difference Hessian to precondition DFT's relaxation (6 atoms): 12 s on 4 vCPUs (Intel Xeon).", "VASP, PBE relaxation (6 atoms, 7×7×7 k-mesh, spin-polarised, 3 steps): 2.3 min on 16 vCPUs (Intel Xeon).", "VASP, PBE single point with band energies (6 atoms, 9×9×9 k-mesh, bands at 68 k-points, spin-polarised): 79 s on 16 vCPUs (AMD EPYC).", "Together these used 5.2 vCPU-hours."]}}